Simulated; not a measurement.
{"formula": "HfCu2Ga3", "space_group": "Cmmm", "property": "electric field gradients and quadrupole couplings", "method": {"name": "r²SCAN", "program": "dft", "known_error": "In our tests on 74 crystals, 83 quadrupole couplings of various elements lay typically 10% from the measured ones, and within 25% four times in five, though small ones can be far off."}, "notes": ["The gradients are for atoms at rest. Vzz is the tensor's principal value of largest size. A coupling is the size of eQVzz/h, for the isotope's tabulated quadrupole moment Q (Stone, IAEA, INDC(NDS)-0833, 2021). A site's number counts its element's sites in the structure's order.", "Spin–orbit coupling is left out, which can move the gradients at and beside Hf. In our tests it moved some heavy elements' by next to nothing, and Bi's in Bi₂Se₃ by over half."], "caution": "Some of these results are doubtful; see the notes after them.", "values": {"sites": {"Hf": {"Vzz_1e21_V_per_m2": -5.34, "asymmetry": 0.02, "isotope": "177Hf", "quadrupole_coupling_size_MHz": 435, "highest_NQR_line_MHz": 93.3}, "Cu": {"Vzz_1e21_V_per_m2": 2.1, "asymmetry": 0.02, "Vzz_axis": "along c", "isotope": "63Cu", "quadrupole_coupling_size_MHz": 11.2, "highest_NQR_line_MHz": 5.58}, "Ga1": {"Vzz_1e21_V_per_m2": 11.1, "asymmetry": 0.43, "isotope": "69Ga", "quadrupole_coupling_size_MHz": 45.9, "highest_NQR_line_MHz": 23.6}, "Ga2": {"Vzz_1e21_V_per_m2": 5.48, "asymmetry": 0.22, "isotope": "69Ga", "quadrupole_coupling_size_MHz": 22.6, "highest_NQR_line_MHz": 11.4}}}, "structure": {"cell": {"a": 3.883, "b": 11.837, "c": 3.904}, "sites": [["Hf", "2a", 0, 0, 0], ["Cu", "4i", 0, 0.3167, 0], ["Ga", "2c", 0.5, 0, 0.5], ["Ga", "4j", 0, 0.1721, 0.5]], "relaxed_in": "r²SCAN", "starting_structure": "a calculated one from the Alexandria database"}, "ground_state": {"method": "r²SCAN", "program": "dft", "energy_above_hull_meV_per_atom": 85, "magnetic_order": "none"}, "notes_on_the_results": {"notes": ["By Löwdin's projections, Cu's d orbitals hold 9.70 electrons, and dxy + dx²−y² − (dxz + dyz)/2 − dz² is 0.00, with z along the axis of Vzz. These counts move charge from anions to cations, so they compare only between sites with like neighbours, and to about 0.03 electron. A positive imbalance makes Vzz more positive, but uneven p orbitals, which aren't counted, often outweigh it.", "At Hf, Ga1 and Ga2, a coarser mesh of k-points may change the gradient by up to a quarter, or by 0.04 × 10²¹ V/m² where it is small."]}, "run_times": {"this_property": ["r²SCAN single point with electric field gradients (6 atoms, 4,500 k-points): 25 s on 16 vCPUs (AMD EPYC).", "r²SCAN single point with electric field gradients (6 atoms, 2,112 k-points): 46 s on 4 vCPUs (AMD EPYC).", "r²SCAN single point (6 atoms, 972 k-points): 34 s on 4 vCPUs (AMD EPYC).", "Together these used 12 vCPU-minutes."]}}